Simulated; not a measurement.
{"formula": "HgBi2", "space_group": "C2/c", "property": "orbital make-up of the electronic states", "method": {"name": "r²SCAN+rVV10, with Löwdin's projections of the states", "program": "our DFT code", "known_error": "In our tests on 61 crystals, our DFT code and VASP agreed within 0.05 eV on a centre and 1 point on a share nine times in ten, but another choice of orbitals often changes a share by 10 to 60% of itself, and typically moves a centre by 0.1 eV, or by 0.3 for an early metal's d and 0.7 for a metal's p."}, "notes": ["Our DFT code projects the states on free atoms' orbitals, made orthogonal by Löwdin's method, and our own script averages over energy, so counts and shares are approximate.", "A shell's centre is the mean energy of the middle 80% of its filled states, over all its element's atoms, and its marks are the means around their 10% and 90% points. Its count includes its share of the bonds, so a formally empty shell has one too.", "Energies are from the Fermi level, and states are counted down to −17 eV. A shell may have gaps between its marks, so its centre is a mean and needn't be a level. Weight in a distant band can pull a mark far out, and the centre too.", "Densities of states are of both spins, and are converged to about 5%, except beside narrow peaks and in dips. Those at the Fermi level are averaged over about 0.1 eV, so beside a steep edge they take in its tail.", "The rest of the states lies in shells that aren't named, such as most elements' outer s, or in no orbital, as between the atoms. Most metals' empty p shells aren't projected on, so their neighbours' counts and shares take in part of that weight.", "These states are calculated without spin–orbit coupling, which would split Bi 6p and Hg 5d."], "values": {"filled_shells": {"Hg 5d": {"electrons_per_atom": 10.0, "centre_eV": -7.24, "lower_mark_eV": -7.6, "upper_mark_eV": -6.8}, "Bi 6s": {"electrons_per_atom": 1.9, "centre_eV": -10.96, "lower_mark_eV": -12.7, "upper_mark_eV": -6.2}, "Bi 6p": {"electrons_per_atom": 3.2, "centre_eV": -2.78, "lower_mark_eV": -7.4, "upper_mark_eV": -0.7}}, "states_at_the_fermi_level_per_eV_per_atom": 0.38, "mean_states_per_eV_per_atom_in_ranges_from_the_fermi_level": {"−1.5 to 0 eV": 0.43, "−0.3 to 0 eV": 0.39, "0 to 0.3 eV": 0.41, "0 to 1.5 eV": 0.48}, "shares_at_the_fermi_level_percent": {"Bi 6p": 78, "Bi 6s": 6, "Hg 5d": 1, "the rest": 15}, "states_at_the_fermi_level_per_eV_per_atom_of_its_element": {"Hg 5d": 0.008, "Bi 6s": 0.033, "Bi 6p": 0.44}}, "structure": {"cell": {"a": 18.816, "b": 3.27, "c": 6.267, "beta": 103.73}, "sites": [["Hg", "4c", 0.25, 0.25, 0], ["Bi", "8f", 0.0894, 0.1077, 0.7986]], "relaxed_in": "r²SCAN+rVV10", "starting_structure": "a calculated one from the Alexandria database"}, "ground_state": {"method": "r²SCAN+rVV10", "program": "our DFT code", "energy_above_hull_meV_per_atom": 63, "magnetic_order": "none"}, "notes_on_the_results": {"notes": ["Within 1.5 eV of the Fermi level the density of states, per eV and atom and averaged over about 0.1 eV, is highest (0.58) at +1.45 eV. Within 1.5 eV of the Fermi level it is lowest (0.37) at −0.05 eV.", "The remaining notes are on the crystal's structure and ground state.", "The crystal's relaxation began in space group P-1 with 6 atoms in the primitive cell, and ended within 0.03 Å of the higher symmetry of space group C2/c."]}, "run_times": {"this_property": ["Our DFT code, r²SCAN+rVV10 single point with density of states (6 atoms, 264 k-points, 1,760-point k-mesh for the density of states): 37 s on 16 vCPUs (AMD EPYC)."]}}